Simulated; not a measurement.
{"material": "amorphous SiO₂/largely crystalline HfO₂ with an oxide layer of 75% Y and 25% La", "family": "dipole layers between amorphous silica and largely crystalline hafnia", "design": {"dopant": "Y", "codopant": "La", "share": 25}, "added_cations_1e14_per_cm2": {"La": 1.81, "Y": 5.44}, "method": "Learned potentials made this structure. NEP89 quenched the two films, and PET-MAD relaxed them, and then, with every mass set to 25 u, melted the middle of the stack at 5000 K, held it at 3200 K for 4.5 ps, cooled it to 1400 K in 9 ps and then to 100 K, and relaxed it. r²SCAN at 500 eV (PAW, Γ point, dipole correction) then relaxed it for up to 12 steps, towards 0.12 eV/Å. Atoms tagged 0 stayed where the potentials put them, and those tagged 2 moved as one body. The undoped stacks' and crystalline oxides' values were calculated beforehand in the DFT code, with the same PAW files. A threshold shift is the vacuum step of a blank, which is the same stack with a layer of HfO₂, less this stack's.", "check_against_measurements": "This method missed its check: for six elements, differences between mean shifts were 0.32 V off, where 0.25 was allowed and predicting no change gives 0.44. That supports a large change's direction, and not its size. The other quantities are unchecked. Measured with Y alone, in other stacks: −0.14 V for 0.1 nm of its oxide, and −0.22 V for 0.7 nm (Zheng et al., IEEE Transactions on Electron Devices, 2022).", "limits": "There is no silicon channel, gate metal or fixed charge, and the layer was put at the interface by hand. The potentials have no explicit long-range electrostatics. PET-MAD's energies favour large dipoles more than r²SCAN's do, so it probably exaggerates differences between layers. The slab's free faces can set its gap. The melt's height is fixed by an assumed volume for each oxide, which the added thickness mostly repeats.", "note": "This is one small glass. Its step scatters from glass to glass by 0.6 to 1.2 V, depending on the layer, so only the mean of many is a prediction. A state's shares are as the DFT code divides it among the atoms, and another division would give other shares.", "zero_of_the_shifts": "The blank only adds HfO₂ to HfO₂, which should shift nothing, yet its vacuum step lies 0.26 ± 0.05 V from that of the stack with no layer, for an unknown cause. So the zero of these shifts is unsure by about that much, and those from the blank were mostly more negative than the measured ones.", "threshold_shift_of_all_cells_V": {"mean": -0.357, "standard_error": 0.072, "cells": 128, "mean_from_the_stack_with_no_layer": -0.092}, "r2SCAN": {"vacuum_step_hafnia_less_silica_eV": -0.172, "slab_gap_eV": 3.793, "highest_filled_state_shares": {"O": 0.94, "Si": 0.0, "Hf": 0.06, "La": 0.0, "Y": 0.0}, "lowest_empty_state_shares": {"O": 0.66, "Si": 0.25, "Hf": 0.01, "La": 0.02, "Y": 0.07}, "threshold_shift_V": -1.413, "largest_force_left_eV_per_angstrom": 0.104, "dopants": {"La": {"effective_coordination_number": 4.51, "oxygen_bond_angstrom": 2.42, "share_of_its_oxygens_on_Si": 0.73, "share_of_its_oxygens_on_Hf": 0.36}, "Y": {"effective_coordination_number": 4.59, "oxygen_bond_angstrom": 2.208, "share_of_its_oxygens_on_Si": 0.54, "share_of_its_oxygens_on_Hf": 0.42}}, "Si_O_Si_bridges": 40, "oxygens_on_one_Si": 16, "O_O_bonds": 0}, "structure_from_the_learned_potentials": {"cell_angstrom": [10.5, 10.5, 29.0], "elements": "O O Si O O O O Si O O O Si O O O Si O Si Si O O O O O O O Si O Si Si O O O Si O O Si O Si O Si O O O O Si O O Si O Si O O O O Si O O Si O O Si Si O O Si Si O Si Si O O O Hf O Hf O Hf Hf Hf Hf Hf O O O O O Hf O O O O O O O Hf O Hf O Hf O Hf O O Hf O Hf O Hf O O O Hf O O O O Hf O O O O O Hf O Hf Hf O O O Hf O Hf O O O O Hf O Hf O O O O O O O O O La O Y Y Y Y La O O O Y O Y O O", "tags": "01110110011110011111010011011001010100000110011000001100011110110000110111122212122222121112121122212221112212111122212212121121121111112222212111111111111111111111", "positions_angstrom": [[8.967, 6.445, 8.117], [2.678, 6.874, 15.148], [1.422, 6.804, 12.142], [4.726, 6.97, 9.586], [9.405, 0.626, 8.003], [7.809, 6.268, 12.267], [9.043, 4.87, 10.212], [9.169, 3.607, 6.248], [5.308, 5.463, 5.289], [7.184, 7.368, 16.783], [7.589, 9.022, 12.491], [7.739, 7.61, 13.26], [4.81, 8.446, 16.011], [7.286, 8.563, 7.88], [1.901, 3.538, 7.53], [1.634, 1.652, 10.768], [8.54, 0.072, 10.476], [2.061, 4.284, 8.926], [9.813, 10.37, 9.377], [3.137, 9.258, 9.645], [4.008, 9.13, 7.369], [3.652, 4.678, 9.11], [6.119, 5.39, 7.722], [0.86, 5.498, 8.79], [5.922, 10.21, 10.806], [5.716, 2.238, 11.058], [3.455, 10.267, 8.365], [7.554, 3.021, 16.283], [3.67, 7.911, 10.471], [6.698, 5.622, 6.17], [3.082, 10.198, 5.208], [0.716, 0.522, 9.918], [2.336, 0.606, 7.541], [7.359, 9.458, 10.953], [7.866, 4.524, 5.823], [3.262, 1.202, 11.044], [9.377, 0.523, 6.376], [7.292, 7.122, 5.814], [1.704, 3.716, 5.927], [3.676, 7.601, 5.074], [1.979, 0.696, 5.946], [0.741, 1.924, 12.052], [6.436, 7.403, 14.246], [3.804, 6.419, 7.254], [4.608, 0.813, 8.888], [2.833, 5.408, 14.492], [4.284, 5.008, 13.977], [8.884, 2.026, 5.924], [8.414, 7.812, 8.791], [9.402, 3.874, 7.833], [4.685, 5.792, 8.445], [0.396, 0.261, 5.798], [1.737, 3.14, 10.031], [2.355, 6.958, 10.827], [2.661, 4.949, 5.364], [9.754, 5.168, 8.738], [0.123, 4.007, 5.566], [10.404, 6.525, 11.63], [3.547, 1.596, 14.938], [7.103, 9.706, 15.43], [7.631, 8.018, 10.206], [7.172, 8.71, 6.246], [9.166, 5.51, 11.731], [4.256, 8.32, 11.901], [8.358, 9.813, 5.878], [4.127, 9.036, 5.753], [3.829, 6.07, 5.671], [2.122, 2.226, 5.37], [6.408, 8.305, 15.701], [4.877, 0.98, 10.482], [5.762, 9.239, 5.58], [9.765, 8.771, 9.011], [0.567, 9.489, 20.257], [9.276, 5.23, 19.747], [2.294, 4.531, 18.036], [3.978, 9.366, 22.391], [0.476, 5.485, 23.871], [2.225, 1.53, 23.495], [5.825, 5.529, 19.791], [7.473, 4.122, 22.401], [7.262, 8.254, 18.681], [2.226, 6.782, 23.499], [9.216, 5.532, 21.92], [7.478, 7.93, 23.926], [9.213, 0.281, 21.908], [0.475, 7.928, 23.922], [0.344, 1.544, 20.151], [0.475, 4.119, 22.397], [7.678, 1.513, 19.569], [3.962, 2.476, 16.219], [3.796, 1.844, 19.79], [5.728, 8.252, 22.111], [7.443, 4.155, 20.178], [2.224, 5.531, 21.916], [2.399, 7.394, 19.034], [0.602, 8.382, 18.536], [7.473, 2.677, 23.924], [7.475, 9.368, 22.392], [9.222, 3.006, 22.108], [9.314, 0.324, 19.701], [9.224, 8.252, 22.108], [0.474, 9.367, 22.393], [7.47, 0.235, 23.866], [0.088, 6.42, 18.774], [5.705, 0.495, 19.751], [7.354, 9.596, 20.317], [9.221, 1.531, 23.494], [5.724, 3.005, 22.11], [3.891, 3.021, 18.136], [5.727, 5.534, 21.918], [3.939, 4.659, 20.164], [4.016, 9.768, 20.196], [0.997, 0.556, 16.734], [2.614, 0.296, 15.272], [3.977, 0.232, 23.864], [2.227, 3.002, 22.105], [0.476, 2.675, 23.917], [2.087, 0.738, 19.854], [5.722, 0.282, 21.906], [3.976, 7.926, 23.922], [5.343, 7.245, 19.052], [2.226, 8.252, 22.107], [5.688, 4.371, 18.142], [5.727, 6.781, 23.504], [7.726, 6.572, 19.671], [0.609, 3.831, 16.985], [5.723, 1.528, 23.494], [10.004, 5.123, 15.757], [5.902, 9.724, 18.22], [0.467, 0.234, 23.864], [7.304, 3.023, 18.28], [9.147, 8.887, 18.636], [2.11, 5.568, 19.734], [9.329, 3.911, 18.196], [2.84, 2.501, 13.774], [0.542, 4.432, 20.353], [7.472, 5.485, 23.882], [9.224, 6.782, 23.504], [3.972, 2.674, 23.924], [3.976, 4.118, 22.398], [2.222, 0.279, 21.912], [2.102, 9.99, 18.2], [3.975, 5.484, 23.873], [1.93, 4.399, 15.382], [1.413, 8.035, 13.175], [1.795, 5.446, 13.076], [4.942, 1.174, 14.151], [9.872, 0.675, 17.777], [8.621, 1.329, 13.521], [3.621, 8.815, 14.002], [0.354, 2.274, 15.723], [4.758, 3.185, 12.872], [0.711, 3.204, 13.762], [8.133, 2.418, 11.956], [3.977, 8.661, 18.15], [7.755, 4.975, 15.059], [0.622, 8.83, 16.523], [6.804, 3.349, 13.494], [1.883, 2.037, 17.888], [0.399, 7.198, 15.148], [8.998, 7.368, 14.21], [7.087, 1.288, 14.973], [5.645, 1.853, 18.175], [9.377, 4.242, 12.723]]}, "structure_after_r2SCAN": {"cell_angstrom": [10.5, 10.5, 29.0], "elements": "O O Si O O O O Si O O O Si O O O Si O Si Si O O O O O O O Si O Si Si O O O Si O O Si O Si O Si O O O O Si O O Si O Si O O O O Si O O Si O O Si Si O O Si Si O Si Si O O O Hf O Hf O Hf Hf Hf Hf Hf O O O O O Hf O O O O O O O Hf O Hf O Hf O Hf O O Hf O Hf O Hf O O O Hf O O O O Hf O O O O O Hf O Hf Hf O O O Hf O Hf O O O O Hf O Hf O O O O O O O O O La O Y Y Y Y La O O O Y O Y O O", "tags": "01110110011110011111010011011001010100000110011000001100011110110000110111122212122222121112121122212221112212111122212212121121121111112222212111111111111111111111", "positions_angstrom": [[8.967, 6.445, 8.117], [2.747, 6.834, 15.138], [1.468, 6.779, 12.129], [4.746, 6.973, 9.571], [9.405, 0.626, 8.003], [7.86, 6.258, 12.2], [9.068, 4.846, 10.203], [9.169, 3.607, 6.248], [5.308, 5.463, 5.289], [7.314, 7.302, 16.712], [7.654, 9.003, 12.481], [7.81, 7.571, 13.223], [4.915, 8.364, 15.99], [7.286, 8.563, 7.88], [1.901, 3.538, 7.53], [1.65, 1.64, 10.764], [8.56, 0.062, 10.469], [2.059, 4.284, 8.93], [9.825, 10.363, 9.374], [3.135, 9.246, 9.631], [4.008, 9.13, 7.369], [3.653, 4.674, 9.098], [6.119, 5.39, 7.722], [0.86, 5.498, 8.79], [5.954, 10.226, 10.812], [5.741, 2.252, 11.024], [3.455, 10.267, 8.365], [7.704, 2.933, 16.257], [3.692, 7.911, 10.461], [6.698, 5.622, 6.17], [3.082, 10.198, 5.208], [0.728, 0.518, 9.901], [2.336, 0.606, 7.541], [7.38, 9.455, 10.956], [7.866, 4.524, 5.823], [3.275, 1.192, 11.022], [9.377, 0.523, 6.376], [7.292, 7.122, 5.814], [1.704, 3.716, 5.927], [3.676, 7.601, 5.074], [1.979, 0.696, 5.946], [0.764, 1.903, 12.047], [6.512, 7.362, 14.206], [3.804, 6.419, 7.254], [4.608, 0.813, 8.888], [2.898, 5.379, 14.464], [4.339, 5.004, 13.917], [8.884, 2.026, 5.924], [8.414, 7.812, 8.791], [9.402, 3.874, 7.833], [4.685, 5.792, 8.445], [0.396, 0.261, 5.798], [1.737, 3.13, 10.022], [2.399, 6.937, 10.814], [2.661, 4.949, 5.364], [9.754, 5.168, 8.738], [0.123, 4.007, 5.566], [10.46, 6.495, 11.596], [3.646, 1.546, 14.885], [7.176, 9.662, 15.385], [7.631, 8.019, 10.195], [7.172, 8.71, 6.246], [9.221, 5.486, 11.719], [4.298, 8.334, 11.871], [8.358, 9.813, 5.878], [4.127, 9.036, 5.753], [3.829, 6.07, 5.671], [2.122, 2.226, 5.37], [6.506, 8.252, 15.662], [4.896, 0.987, 10.478], [5.762, 9.239, 5.58], [9.77, 8.768, 8.991], [0.748, 9.348, 20.217], [9.461, 5.103, 19.705], [2.485, 4.4, 17.998], [4.164, 9.226, 22.35], [0.662, 5.345, 23.83], [2.411, 1.389, 23.454], [6.012, 5.397, 19.754], [7.66, 3.982, 22.36], [7.428, 8.131, 18.649], [2.412, 6.642, 23.458], [9.402, 5.392, 21.879], [7.664, 7.79, 23.885], [9.4, 0.141, 21.867], [0.662, 7.787, 23.881], [0.522, 1.399, 20.116], [0.662, 3.979, 22.356], [7.844, 1.375, 19.546], [4.121, 2.403, 16.163], [3.985, 1.701, 19.75], [5.915, 8.111, 22.07], [7.629, 4.019, 20.137], [2.411, 5.391, 21.875], [2.562, 7.266, 19.041], [0.776, 8.248, 18.497], [7.659, 2.537, 23.883], [7.661, 9.228, 22.351], [9.408, 2.865, 22.067], [9.487, 0.184, 19.669], [9.411, 8.111, 22.067], [0.661, 9.227, 22.352], [7.656, 0.095, 23.825], [0.274, 6.267, 18.688], [5.874, 0.367, 19.707], [7.526, 9.453, 20.273], [9.408, 1.391, 23.453], [5.91, 2.865, 22.069], [4.068, 2.893, 18.113], [5.913, 5.394, 21.877], [4.122, 4.507, 20.114], [4.19, 9.63, 20.159], [1.137, 0.448, 16.716], [2.73, 0.238, 15.23], [4.163, 0.092, 23.824], [2.413, 2.862, 22.064], [0.662, 2.535, 23.876], [2.265, 0.595, 19.824], [5.909, 0.142, 21.865], [4.162, 7.786, 23.881], [5.523, 7.114, 19.026], [2.412, 8.112, 22.066], [5.879, 4.248, 18.101], [5.913, 6.641, 23.463], [7.906, 6.426, 19.593], [0.768, 3.74, 16.972], [5.91, 1.388, 23.454], [10.092, 5.021, 15.721], [6.065, 9.599, 18.181], [0.654, 0.094, 23.823], [7.483, 2.89, 18.264], [9.324, 8.734, 18.614], [2.296, 5.426, 19.698], [9.494, 3.788, 18.159], [2.911, 2.47, 13.756], [0.726, 4.305, 20.308], [7.659, 5.345, 23.841], [9.411, 6.642, 23.463], [4.159, 2.534, 23.883], [4.162, 3.978, 22.358], [2.409, 0.139, 21.871], [2.259, 9.856, 18.154], [4.162, 5.344, 23.832], [2.024, 4.36, 15.365], [1.471, 8.007, 13.16], [1.837, 5.428, 13.068], [5.012, 1.114, 14.063], [10.014, 0.561, 17.753], [8.677, 1.317, 13.504], [3.679, 8.778, 14.005], [0.507, 2.19, 15.719], [4.819, 3.186, 12.857], [0.764, 3.159, 13.776], [8.171, 2.422, 11.966], [4.135, 8.525, 18.145], [7.834, 4.918, 15.112], [0.75, 8.736, 16.488], [6.85, 3.321, 13.504], [2.06, 1.902, 17.865], [0.465, 7.115, 15.124], [9.08, 7.305, 14.151], [7.136, 1.248, 14.948], [5.824, 1.726, 18.118], [9.434, 4.226, 12.711]]}, "run_times": ["melt and quench of 2 cells with the learned potential PET-MAD, 64 runs (164 atoms): 2,254 to 5,238 s each on 4 vCPUs (AMD EPYC, Intel Xeon).", "r²SCAN relaxation, 128 runs (164 atoms): 128 to 759 s each on 16 vCPUs (AMD EPYC, Intel Xeon).", "HSE06 single point, 4 runs (164 atoms): 476 to 512 s each on 16 vCPUs (AMD EPYC)."]}